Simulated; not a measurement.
{"formula": "In3GaP4", "space_group": "P-43m", "property": "surface energy and band edges", "of": {"face": "(1 1 0)", "terminations": ["P, with 2 In at 0.09 Å beneath it as cut", "InGaP2, with P at 1.96 Å beneath it as cut"]}, "method": {"name": "r²SCAN on a slab, with HSE06 for the band edges that are marked so", "program": "dft", "known_error": "In our tests on ten faces, ionisation energies were on average 0.4 eV off in HSE06 and 0.8 in r²SCAN, and up to 1.1 and 1.7 too low (MgO), and seven faces' affinities 0.3 and 0.4 eV off on average, and up to 0.9 and 1.2; the surface energy is untested."}, "notes": ["The cut breaks 6.3 In–P (2.55 Å) and 2.1 Ga–P (2.40 Å) bonds per nm², for the two new faces together.", "The slab's two sides differ, so its energy and stress are their means, and any pair of numbers is in the order of the terminations.", "The slab is bare and stoichiometric. A learned potential (PET-OMat) chose its cut and starting positions, from which r²SCAN relaxed it, with its middle held. A reconstruction may have been missed.", "The remaining notes are on the crystal's structure and ground state.", "The gap in r²SCAN is typically 20 to 30% too narrow, by our tests."], "structure": {"cell": {"a": 5.792}, "sites": [["In", "3c", 0, 0.5, 0.5], ["Ga", "1a", 0, 0, 0], ["P", "4e", 0.2388, 0.2388, 0.2388]], "relaxed_in": "r²SCAN", "starting_structure": "a calculated one from the Alexandria database", "slab": {"atoms": 40, "thickness_A": 20.5, "surface_cell": {"a": 5.79, "b": 8.19, "gamma": 90.0}}}, "values": {"mean_surface_energy_J_per_m2": 0.73, "ionisation_energy_eV": [5.33, 5.5], "electron_affinity_eV": [4.11, 4.28], "ionisation_energy_hse06_eV": [5.54, 5.71], "electron_affinity_hse06_eV": [3.96, 4.13], "mean_tensile_surface_stress_averaged_over_directions_N_per_m": 0.4, "outer_atoms_move_out_from_slab_middle_A": [{"P": 0.18}, {"In": -0.4, "Ga": -0.48, "P": 0.23}]}, "ground_state": {"method": "r²SCAN", "program": "dft", "energy_above_hull_meV_per_atom": 19, "magnetic_order": "none"}, "run_times": {"this_property": ["The learned potential PET-OMat, first guess at the structure, which DFT may not use (8 atoms): 8 s on 4 vCPUs (Intel Xeon).", "The learned potential PET-OMat, screening and relaxations of candidate slabs, 3 runs (at most 128 atoms): from 53 s (1 face) to 4.1 min (9 faces) on 16 vCPUs (Intel Xeon), summing to 6.0 min.", "r²SCAN single point, 18 runs: from 15 s (40 atoms, 12 k-points, cell with vacuum) to 5.8 min (96 atoms, 25 k-points, cell with vacuum) on 16 vCPUs (AMD EPYC), summing to 22 min.", "r²SCAN single point, 13 runs: from 5 s (8 atoms, 80 k-points) to 61 s (32 atoms, 8 k-points, cell with vacuum) on 4 vCPUs, summing to 4.5 min.", "r²SCAN relaxation in a fixed cell, 2 runs (24 atoms, cell with vacuum): 22 s (9 k-points, 4 steps) and 49 s (6 k-points, 5 steps) on 4 vCPUs (Intel Xeon).", "r²SCAN relaxation in a fixed cell, 8 runs (cell with vacuum): from 9 s (32 atoms, 9 k-points, 2 steps) to 6.0 min (96 atoms, 12 k-points, 6 steps) on 16 vCPUs (AMD EPYC), summing to 15 min.", "r²SCAN relaxation in a fixed cell (32 atoms, 6 k-points, cell with vacuum, 8 steps): 4 s on one H100 GPU.", "r²SCAN single point with band energies, 5 runs (cell with vacuum): from 27 s (32 atoms, 16 k-points, bands at 20 k-points) to 7.3 min (96 atoms, 25 k-points, bands at 14 k-points) on 16 vCPUs (AMD EPYC), summing to 12 min.", "r²SCAN single point with band energies, 2 runs (8 atoms, bands at 1 k-point): 4 s (5×5×5 k-mesh) and 4 s (32 k-points) on 4 vCPUs (AMD EPYC).", "HSE06 single point with band energies (8 atoms, 5×5×5 k-mesh, bands at 2 k-points): 61 s on 16 vCPUs (Intel Xeon).", "HSE06 single point, 3 runs (cell with vacuum): from 2.9 min (24 atoms, 9 k-points) to 3.2 min (24 atoms, 6 k-points) on 16 vCPUs (AMD EPYC), summing to 8.9 min.", "HSE06 single point, 2 runs (64 atoms, cell with vacuum): 27 min (4 k-points) and 28 min (2 k-points) on 32 vCPUs (AMD EPYC).", "Together these used 47 vCPU-hours and 4 s of an H100.", "These runs were for 6 cuts of its faces together."]}}